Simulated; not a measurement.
{"formula": "Sc4SnCSb", "space_group": "Cmcm", "property": "electric field gradients and quadrupole couplings", "method": {"name": "r²SCAN", "program": "dft", "known_error": "In our tests on 74 crystals, 83 quadrupole couplings of various elements lay typically 10% from the measured ones, and within 25% four times in five, though small ones can be far off."}, "notes": ["The gradients are for atoms at rest. Vzz is the tensor's principal value of largest size. A coupling is the size of eQVzz/h, for the isotope's tabulated quadrupole moment Q (Stone, IAEA, INDC(NDS)-0833, 2021). A site's number counts its element's sites in the structure's order.", "Spin–orbit coupling is left out, which can move the gradients at and beside Sn and Sb. In our tests it moved some heavy elements' by next to nothing, and Bi's in Bi₂Se₃ by over half."], "caution": "Some of these results are doubtful; see the notes after them.", "structure": {"cell": {"a": 6.301, "b": 14.836, "c": 6.302}, "sites": [["Sc", "4c", 0, 0.0957, 0.25], ["Sc", "4c", 0, 0.4032, 0.25], ["Sc", "8d", 0.25, 0.25, 0], ["Sn", "4c", 0, 0.8944, 0.25], ["C", "4c", 0, 0.2499, 0.25], ["Sb", "4c", 0, 0.6056, 0.25]], "relaxed_in": "r²SCAN", "starting_structure": "a calculated one from the Alexandria database"}, "values": {"sites": {"Sc1": {"Vzz_1e21_V_per_m2": -6.11, "asymmetry": 0.3, "isotope": "45Sc", "quadrupole_coupling_size_MHz": 32.5, "highest_NQR_line_MHz": 6.91}, "Sc2": {"Vzz_1e21_V_per_m2": -5.43, "asymmetry": 0.34, "isotope": "45Sc", "quadrupole_coupling_size_MHz": 28.9, "highest_NQR_line_MHz": 6.12}, "Sc3": {"Vzz_1e21_V_per_m2": -11.1, "asymmetry": 0.19, "isotope": "45Sc", "quadrupole_coupling_size_MHz": 59.3, "highest_NQR_line_MHz": 12.7}, "Sn": {"Vzz_1e21_V_per_m2": -4.67, "asymmetry": 0.02}, "C": {"Vzz_1e21_V_per_m2": 0.49, "asymmetry": 0.01}, "Sb": {"Vzz_1e21_V_per_m2": -5.85, "asymmetry": 0.03, "Vzz_axis": "along b (towards a neighbouring Sc)", "isotope": "121Sb", "quadrupole_coupling_size_MHz": 76.8, "highest_NQR_line_MHz": 23.0}}}, "ground_state": {"method": "r²SCAN", "program": "dft", "energy_above_hull_meV_per_atom": 32, "magnetic_order": "none"}, "notes_on_the_results": {"notes": ["By Löwdin's projections, Sb's p orbital along the axis of Vzz holds 1.39 electrons, and the two across it 1.35 each on average. These counts move charge from anions to cations, so they compare only between sites with like neighbours, and to about 0.03 electron. In our tests an imbalance of under 0.2 electron followed the gradient poorly.", "At Sc1, Sc2, Sc3, Sn and C, a coarser mesh of k-points may change the gradient by up to a quarter, or by 0.04 × 10²¹ V/m² where it is small."]}, "run_times": {"this_property": ["r²SCAN single point with electric field gradients, 2 runs (14 atoms): 9 s (288 k-points) and 24 s (600 k-points) on 16 vCPUs (AMD EPYC).", "r²SCAN single point (14 atoms, 288 k-points): 16 s on 16 vCPUs (AMD EPYC).", "Together these used 13 vCPU-minutes."]}}